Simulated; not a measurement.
{"formula": "MgPd3", "space_group": "Fm-3m", "property": "plasma frequency and Fermi velocity", "method": {"name": "r²SCAN", "program": "The DFT code and BoltzTraP2 26.3.1", "known_error": "In our tests on 28 metals, its plasma frequencies missed the measured ones by 13% in the median and were mostly too high, most of all in the magnets Fe and FeSn, at 1.7 and 2.6 times the measured."}, "notes": ["BoltzTraP2 interpolated the bands from 13728 irreducible k-points. The sums over the Fermi surface are at 300 K, without spin–orbit coupling. The plasma frequency is Drude's, unscreened. All electrons are taken to have one mean free path λ, which isn't calculated. Correlations that make electrons heavier are left out."], "caution": "Some of these results are doubtful; see the notes after them.", "values": {"plasma_frequency_eV": 2.41, "rms_fermi_velocity_1e5_m_per_s": 3.81, "resistivity_times_mean_free_path_1e-16_ohm_m2": 38.1}, "structure": {"cell": {"a": 6.26}, "sites": [["Mg", "4a", 0, 0, 0], ["Pd", "4b", 0.5, 0.5, 0.5], ["Pd", "8c", 0.25, 0.25, 0.25]], "relaxed_in": "r²SCAN", "starting_structure": "a calculated one from the Alexandria database"}, "ground_state": {"method": "r²SCAN", "program": "dft", "energy_above_hull_meV_per_atom": 43, "magnetic_order": "none"}, "notes_on_the_results": {"notes": ["On their own k-mesh, these sums have 0.23 states per eV and atom at the Fermi level.", "These figures aren't quite converged: between the two densest k-meshes that were used, the plasma frequency differs by 4%.", "The remaining notes are on the crystal's structure and ground state.", "The crystal lies 43 meV per atom above another structure of this formula, one from the Materials Project in space group I4/mmm."]}, "run_times": {"this_property": ["r²SCAN single point with band energies, 10 runs (4 atoms, 9×9×9 k-mesh): from 5 s (bands at 56 k-points) to 8 s (bands at 320 k-points) on 4 vCPUs (AMD EPYC), summing to 68 s.", "r²SCAN single point with band energies, 11 runs (4 atoms, 9×9×9 k-mesh): from 4 s to 26 s (both of those: bands at 1,653 k-points) on 16 vCPUs, summing to 2.3 min.", "BoltzTraP2, band interpolation and Boltzmann transport, 5 runs (4 atoms, 4 bands): from 11 s (56 irreducible k-points) to 48 s (1,771 irreducible k-points) on 4 vCPUs (Intel Xeon), summing to 1.7 min.", "BoltzTraP2, band interpolation and Boltzmann transport, 2 runs (4 atoms, 4 bands): 5.5 min (4,960 irreducible k-points) and 37 min (13,728 irreducible k-points) on 32 vCPUs.", "Together these used 24 vCPU-hours."]}}